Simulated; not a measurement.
{"material": "amorphous SiO₂/largely crystalline HfO₂ with an oxide layer of 50% Lu and 50% Nb", "family": "dipole layers between amorphous silica and largely crystalline hafnia", "design": {"dopant": "Nb", "codopant": "Lu", "share": 50}, "added_cations_1e14_per_cm2": {"Lu": 3.63, "Nb": 3.63}, "method": "Learned potentials made this structure. NEP89 quenched the two films, and PET-MAD relaxed them, and then, with every mass set to 25 u, melted the middle of the stack at 5000 K, held it at 3200 K for 4.5 ps, cooled it to 1400 K in 9 ps and then to 100 K, and relaxed it. r²SCAN at 500 eV (PAW, Γ point, dipole correction) then relaxed it for up to 12 steps, towards 0.12 eV/Å. Atoms tagged 0 stayed where the potentials put them, and those tagged 2 moved as one body. The undoped stacks' and crystalline oxides' values were calculated beforehand in the DFT code, with the same PAW files. A threshold shift is the vacuum step of a blank, which is the same stack with a layer of HfO₂, less this stack's.", "check_against_measurements": "This method missed its check: for six elements, differences between mean shifts were 0.32 V off, where 0.25 was allowed and predicting no change gives 0.44. That supports a large change's direction, and not its size. The other quantities are unchecked. No measured shift was compared for Lu. No measured shift was compared for Nb.", "limits": "There is no silicon channel, gate metal or fixed charge, and the layer was put at the interface by hand. The potentials have no explicit long-range electrostatics. PET-MAD's energies favour large dipoles more than r²SCAN's do, so it probably exaggerates differences between layers. The slab's free faces can set its gap. The melt's height is fixed by an assumed volume for each oxide, which the added thickness mostly repeats.", "note": "This is one small glass. Its step scatters from glass to glass by 0.6 to 1.2 V, depending on the layer, so only the mean of many is a prediction. A state's shares are as the DFT code divides it among the atoms, and another division would give other shares.", "zero_of_the_shifts": "The blank only adds HfO₂ to HfO₂, which should shift nothing, yet its vacuum step lies 0.26 ± 0.05 V from that of the stack with no layer, for an unknown cause. So the zero of these shifts is unsure by about that much, and those from the blank were mostly more negative than the measured ones.", "threshold_shift_of_all_cells_V": {"mean": 0.104, "standard_error": 0.074, "cells": 128, "mean_from_the_stack_with_no_layer": 0.369}, "r2SCAN": {"vacuum_step_hafnia_less_silica_eV": -1.851, "slab_gap_eV": 2.931, "highest_filled_state_shares": {"Si": 0.07, "O": 0.93, "Hf": 0.0, "Nb": 0.0, "Lu": 0.0}, "lowest_empty_state_shares": {"Si": 0.01, "O": 0.33, "Hf": 0.02, "Nb": 0.62, "Lu": 0.02}, "threshold_shift_V": 0.371, "largest_force_left_eV_per_angstrom": 0.049, "dopants": {"Lu": {"effective_coordination_number": 5.34, "oxygen_bond_angstrom": 2.213, "share_of_its_oxygens_on_Si": 0.19, "share_of_its_oxygens_on_Hf": 0.76}, "Nb": {"effective_coordination_number": 5.13, "oxygen_bond_angstrom": 1.944, "share_of_its_oxygens_on_Si": 0.24, "share_of_its_oxygens_on_Hf": 0.67}}, "Si_O_Si_bridges": 41, "oxygens_on_one_Si": 13, "O_O_bonds": 0}, "structure_from_the_learned_potentials": {"cell_angstrom": [10.5, 10.5, 29.0], "elements": "Si O Si O O O O O O Si O O Si O O O Si O O O Si O O O Si O O O O O Si O Si Si Si Si Si Si O O O O O Si Si O O O Si O O Si O Si Si O O Si O Si O O O O Si O O O O O Si O O Hf O O O O O O O O Hf Hf O Hf O O Hf O O O O O O O O O Hf Hf Hf Hf Hf Hf Hf O Hf O O O O O Hf Hf Hf Hf O O O Hf O O O Hf O O O Hf O O O O O Hf Hf O O O O Hf O Hf O O Nb O O Lu O O Lu Nb Nb Lu O O O O O O O O O O O O Lu Nb", "tags": "001010011000010001111111000001010000111000110110110101100110010001101110211221221112112121212112221212111221111211212211222211222212122112121221111111111111111111111111", "positions_angstrom": [[4.132, 8.754, 5.752], [2.688, 8.373, 5.05], [9.739, 8.184, 12.902], [7.721, 10.191, 6.113], [8.348, 8.549, 12.06], [3.812, 10.216, 6.36], [1.936, 1.716, 5.871], [4.079, 2.65, 10.096], [10.248, 1.236, 12.662], [5.612, 3.394, 6.464], [0.353, 2.418, 7.96], [10.269, 0.332, 6.467], [8.254, 7.881, 8.288], [9.213, 3.012, 10.058], [8.756, 3.938, 7.723], [3.432, 5.638, 8.17], [9.342, 2.672, 8.554], [6.126, 9.554, 13.935], [0.598, 7.874, 12.103], [6.679, 2.365, 10.241], [4.13, 8.918, 10.516], [5.704, 4.697, 10.432], [3.663, 10.473, 10.345], [1.801, 6.528, 10.21], [0.407, 1.832, 6.422], [3.043, 1.366, 8.14], [9.001, 9.326, 8.27], [4.945, 4.82, 6.041], [0.233, 7.231, 5.372], [8.283, 0.646, 10.863], [9.237, 6.753, 5.81], [3.679, 8.006, 9.259], [8.638, 3.799, 6.096], [2.546, 6.866, 8.795], [3.883, 5.871, 6.616], [1.753, 7.31, 5.898], [2.026, 7.161, 11.737], [3.687, 5.567, 13.844], [2.09, 2.398, 13.327], [9.83, 2.774, 5.595], [2.514, 5.866, 5.72], [5.71, 3.415, 8.068], [1.315, 0.38, 14.689], [2.578, 1.397, 14.533], [7.04, 8.724, 5.894], [4.925, 5.063, 12.923], [8.023, 0.388, 15.242], [8.46, 1.379, 8.076], [5.478, 3.299, 9.652], [6.228, 0.026, 8.888], [4.424, 7.41, 6.64], [7.122, 7.942, 11.135], [5.634, 8.903, 5.09], [6.185, 5.11, 11.917], [7.155, 0.858, 9.77], [9.16, 6.843, 7.433], [8.917, 5.226, 5.383], [3.084, 1.397, 9.798], [7.86, 7.455, 9.773], [3.354, 1.25, 6.572], [6.888, 8.104, 7.416], [9.317, 6.958, 13.872], [7.098, 3.296, 5.799], [4.581, 2.198, 6.06], [8.854, 0.055, 7.226], [10.478, 3.546, 12.085], [0.076, 6.957, 18.251], [1.863, 7.658, 7.517], [6.698, 6.625, 11.951], [5.73, 8.771, 10.925], [0.992, 2.306, 12.124], [8.114, 7.74, 5.148], [9.148, 1.49, 23.895], [4.299, 3.343, 16.451], [5.242, 8.446, 20.157], [6.338, 1.488, 23.946], [9.148, 4.992, 23.893], [7.665, 6.697, 18.416], [1.408, 3.239, 22.134], [3.904, 8.489, 23.896], [9.32, 2.85, 14.581], [8.028, 4.859, 20.193], [9.759, 3.466, 16.561], [10.443, 10.237, 23.522], [8.36, 3.069, 18.193], [4.094, 3.489, 19.782], [3.899, 1.495, 23.891], [5.354, 5.172, 19.667], [7.776, 1.49, 22.422], [5.552, 5.078, 16.74], [3.94, 6.738, 21.937], [0.482, 3.162, 18.292], [9.154, 8.491, 23.896], [3.538, 4.37, 14.927], [0.588, 4.898, 16.471], [3.896, 4.992, 23.897], [6.338, 4.988, 23.947], [3.933, 3.246, 21.936], [6.993, 4.742, 18.329], [5.193, 6.739, 23.522], [6.64, 8.596, 18.642], [2.527, 4.99, 22.421], [9.573, 3.048, 19.879], [9.226, 6.678, 19.807], [4.082, 6.774, 19.754], [6.659, 3.24, 22.133], [10.445, 6.739, 23.518], [0.189, 9.809, 18.151], [8.011, 8.474, 20.277], [5.587, 2.992, 18.402], [8.192, 4.721, 16.378], [9.185, 3.238, 21.939], [8.624, 2.482, 11.853], [1.332, 5.133, 18.303], [7.775, 4.99, 22.422], [3.99, 10.134, 19.793], [9.188, 10.238, 21.938], [1.089, 4.99, 23.944], [8.067, 10.058, 18.237], [9.335, 10.223, 19.803], [1.088, 1.488, 23.95], [6.345, 8.491, 23.948], [6.662, 10.238, 22.13], [5.188, 3.24, 23.52], [3.103, 3.86, 18.016], [5.022, 7.318, 17.959], [6.664, 6.741, 22.136], [5.196, 10.238, 23.521], [1.412, 10.24, 22.134], [3.938, 10.236, 21.939], [2.534, 6.849, 18.37], [9.188, 6.741, 21.936], [2.791, 5.014, 20.279], [2.531, 8.49, 22.422], [2.524, 1.49, 22.423], [3.25, 1.571, 20.054], [0.001, 5.007, 19.876], [1.414, 6.741, 22.128], [5.522, 10.462, 18.599], [10.439, 3.238, 23.522], [0.057, 8.451, 20.275], [7.78, 8.49, 22.423], [1.095, 8.488, 23.945], [2.697, 8.46, 20.326], [1.288, 8.415, 18.834], [0.155, 1.29, 19.868], [1.746, 1.769, 10.734], [6.945, 1.333, 17.835], [9.73, 9.419, 13.989], [8.094, 1.458, 20.261], [1.363, 1.159, 17.945], [9.867, 0.878, 14.639], [5.465, 6.9, 16.092], [8.361, 5.16, 14.29], [7.477, 4.256, 12.478], [6.855, 6.596, 14.856], [2.658, 9.897, 18.306], [2.457, 6.038, 12.863], [6.511, 8.529, 16.502], [6.935, 1.743, 13.042], [5.804, 1.931, 15.997], [4.064, 6.871, 14.822], [4.096, 0.968, 14.084], [2.776, 1.971, 16.081], [10.268, 1.425, 16.449], [3.214, 8.272, 11.732], [7.777, 8.662, 14.813], [6.031, 0.844, 14.304]]}, "structure_after_r2SCAN": {"cell_angstrom": [10.5, 10.5, 29.0], "elements": "Si O Si O O O O O O Si O O Si O O O Si O O O Si O O O Si O O O O O Si O Si Si Si Si Si Si O O O O O Si Si O O O Si O O Si O Si Si O O Si O Si O O O O Si O O O O O Si O O Hf O O O O O O O O Hf Hf O Hf O O Hf O O O O O O O O O Hf Hf Hf Hf Hf Hf Hf O Hf O O O O O Hf Hf Hf Hf O O O Hf O O O Hf O O O Hf O O O O O Hf Hf O O O O Hf O Hf O O Nb O O Lu O O Lu Nb Nb Lu O O O O O O O O O O O O Lu Nb", "tags": "001010011000010001111111000001010000111000110110110101100110010001101110211221221112112121212112221212111221111211212211222211222212122112121221111111111111111111111111", "positions_angstrom": [[4.132, 8.754, 5.752], [2.688, 8.373, 5.05], [9.776, 7.896, 12.791], [7.721, 10.191, 6.113], [8.394, 8.352, 12.006], [3.812, 10.216, 6.36], [1.936, 1.716, 5.871], [4.125, 2.554, 10.121], [10.29, 0.913, 12.503], [5.612, 3.394, 6.464], [0.353, 2.418, 7.96], [10.269, 0.332, 6.467], [8.254, 7.881, 8.288], [9.22, 2.98, 10.066], [8.756, 3.938, 7.723], [3.432, 5.638, 8.17], [9.342, 2.672, 8.554], [6.184, 9.158, 13.681], [0.675, 7.73, 12.057], [6.716, 2.258, 10.179], [4.158, 8.844, 10.517], [5.768, 4.607, 10.396], [3.695, 10.4, 10.357], [1.816, 6.446, 10.175], [0.407, 1.832, 6.422], [3.043, 1.366, 8.14], [9.001, 9.326, 8.27], [4.945, 4.82, 6.041], [0.233, 7.231, 5.372], [8.332, 0.506, 10.712], [9.237, 6.753, 5.81], [3.676, 7.987, 9.245], [8.638, 3.799, 6.096], [2.546, 6.866, 8.795], [3.883, 5.871, 6.616], [1.753, 7.31, 5.898], [2.095, 7.013, 11.7], [3.666, 5.25, 13.727], [2.106, 2.067, 13.242], [9.83, 2.774, 5.595], [2.514, 5.866, 5.72], [5.71, 3.415, 8.068], [1.337, -0.068, 14.427], [2.601, 0.941, 14.32], [7.04, 8.724, 5.894], [4.953, 4.801, 12.856], [7.957, 0.025, 15.135], [8.46, 1.379, 8.076], [5.507, 3.213, 9.638], [6.223, -0.034, 8.788], [4.424, 7.41, 6.64], [7.116, 7.805, 11.108], [5.634, 8.903, 5.09], [6.232, 4.958, 11.896], [7.192, 0.778, 9.636], [9.16, 6.843, 7.433], [8.917, 5.226, 5.383], [3.119, 1.319, 9.784], [7.858, 7.365, 9.74], [3.354, 1.25, 6.572], [6.888, 8.104, 7.416], [9.37, 6.634, 13.698], [7.098, 3.296, 5.799], [4.581, 2.198, 6.06], [8.854, 0.055, 7.226], [10.475, 3.302, 12.152], [0.07, 6.425, 17.973], [1.863, 7.658, 7.517], [6.687, 6.492, 11.93], [5.76, 8.675, 10.88], [0.992, 2.062, 12.062], [8.114, 7.74, 5.148], [9.172, 0.912, 23.626], [4.288, 2.914, 16.195], [5.251, 7.9, 19.94], [6.363, 0.91, 23.676], [9.173, 4.414, 23.623], [7.643, 6.157, 18.191], [1.433, 2.661, 21.864], [3.928, 7.911, 23.627], [9.278, 2.406, 14.409], [8.042, 4.281, 19.928], [9.745, 2.931, 16.377], [10.467, 9.659, 23.252], [8.362, 2.452, 17.953], [4.11, 2.932, 19.504], [3.923, 0.917, 23.622], [5.351, 4.614, 19.413], [7.8, 0.912, 22.153], [5.565, 4.583, 16.512], [3.964, 6.16, 21.667], [0.517, 2.627, 18.064], [9.179, 7.913, 23.626], [3.464, 4.011, 14.749], [0.54, 4.375, 16.214], [3.92, 4.414, 23.627], [6.362, 4.41, 23.677], [3.958, 2.668, 21.667], [7.002, 4.164, 18.089], [5.217, 6.161, 23.253], [6.654, 8.072, 18.446], [2.552, 4.412, 22.151], [9.589, 2.475, 19.628], [9.233, 6.13, 19.528], [4.085, 6.212, 19.506], [6.683, 2.662, 21.863], [10.47, 6.161, 23.248], [0.228, 9.276, 17.88], [8.044, 7.927, 20.025], [5.602, 2.439, 18.132], [8.193, 4.218, 16.252], [9.209, 2.66, 21.669], [8.625, 2.264, 11.791], [1.325, 4.602, 18.043], [7.8, 4.412, 22.152], [4.01, 9.575, 19.521], [9.212, 9.66, 21.669], [1.113, 4.412, 23.674], [8.097, 9.51, 17.987], [9.367, 9.678, 19.539], [1.113, 0.91, 23.68], [6.369, 7.913, 23.678], [6.686, 9.66, 21.86], [5.212, 2.662, 23.25], [3.109, 3.352, 17.765], [5.038, 6.798, 17.763], [6.688, 6.163, 21.866], [5.22, 9.66, 23.251], [1.436, 9.662, 21.864], [3.963, 9.658, 21.67], [2.545, 6.291, 18.102], [9.213, 6.163, 21.666], [2.8, 4.45, 20.02], [2.555, 7.912, 22.153], [2.549, 0.912, 22.153], [3.232, 1.007, 19.743], [-0.002, 4.47, 19.603], [1.439, 6.163, 21.858], [5.556, 9.946, 18.376], [10.463, 2.66, 23.253], [0.086, 7.893, 20.01], [7.804, 7.912, 22.154], [1.12, 7.91, 23.676], [2.702, 7.896, 20.053], [1.306, 7.864, 18.559], [0.191, 0.735, 19.618], [1.74, 1.652, 10.645], [6.961, 0.752, 17.43], [9.742, 9.061, 13.951], [8.14, 0.887, 20.029], [1.447, 0.625, 17.73], [9.898, 0.463, 14.441], [5.507, 6.429, 15.921], [8.545, 4.795, 14.204], [7.508, 4.065, 12.427], [6.956, 6.156, 14.742], [2.707, 9.306, 18.024], [2.48, 5.809, 12.746], [6.473, 8.097, 16.323], [6.932, 1.439, 12.864], [5.741, 1.488, 15.71], [4.069, 6.521, 14.723], [4.085, 0.494, 13.806], [2.816, 1.466, 15.875], [10.335, 0.924, 16.232], [3.278, 8.126, 11.729], [7.77, 8.271, 14.661], [6.022, 0.443, 14.045]]}, "run_times": ["melt and quench of 2 cells with the learned potential PET-MAD, 64 runs (168 atoms): 2,389 to 7,216 s each on 4 vCPUs (AMD EPYC, Intel Xeon).", "r²SCAN relaxation, 128 runs (168 atoms): 129 to 948 s each on 16 vCPUs (AMD EPYC, Intel Xeon).", "HSE06 single point, 4 runs (168 atoms): 418 to 875 s each on 16 vCPUs (AMD EPYC, Intel Xeon)."]}